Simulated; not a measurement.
{"formula": "Cu2CdGeS4", "space_group": "Pmn2_1", "property": "point defect", "of": {"defect": "Cd on Cu's site"}, "method": {"name": "HSE06 supercell at one k-point, with the atoms held where r²SCAN left them after a search in PBEsol, and corrected for its size", "program": "VASP 6.6.1, with our DFT code for the band gap and the permittivities, and pydefect 0.10.1 for the correction", "known_error": "This sort of defect wasn't checked systematically, but donors' levels deeper than 0.1 eV were 0.3 eV from measured ones on average, and anion vacancies' 0.5 eV."}, "notes": ["Charges from +1 to −1 were calculated, in a supercell of 64 atoms whose images lie 11.9 Å apart. There, at one mean-value k-point, away from Γ, VASP relaxed eight defect structures with PBEsol, and then, with r²SCAN, the best at each charge that the defect held. A relaxation stops, often at its first step in the second functional, once it is predicted to gain under 4 meV more in the first or 8 meV in the second, and that gain is counted. One that runs out of steps may have up to 50 meV left. The size correction (after Kumagai and Oba) uses a static permittivity of 9.8 to 10.7 by axis.", "A DX centre isn't ruled out, since the search has missed that deep state of charge −1 in other such donors. Only the nearest neighbours are listed, so longer bonds may be left out.", "A shallow level's depth isn't the hybrid's own, since the model takes its mass and permittivity from the study in r²SCAN.", "The remaining notes are on the crystal's structure and ground state.", "r²SCAN puts Cu's and Ag's filled d levels too high, so such a compound's gap is typically 0.6 to 1.1 eV too narrow, and can close."], "structure": {"cell": {"a": 7.698, "b": 6.536, "c": 6.293}, "sites": [["Cu", "4b", 0.2494, 0.172, 0], ["Cd", "2a", 0, 0.3423, 0.498], ["Ge", "2a", 0, 0.6776, 0.9958], ["S", "2a", 0, 0.3451, 0.9027], ["S", "2a", 0, 0.7047, 0.3523], ["S", "4b", 0.2304, 0.8449, 0.863]], "relaxed_in": "r²SCAN", "starting_structure": "a measured one from the Crystallography Open Database"}, "values": {"host_band_gap_eV": 1.67, "stable_charges": [1, 0], "transition_levels": [{"charges": "+1/0", "above_valence_band_eV": 1.65, "below_conduction_band_eV": 0.02, "kind": "shallow donor"}]}, "ground_state": {"method": "r²SCAN", "program": "our DFT code", "energy_above_hull_meV_per_atom": 0, "magnetic_order": "none"}, "notes_on_the_results": {"notes": ["VASP then ran HSE06 on two of the defect's structures and on the perfect cell, with the atoms held. Those are the states that were stable in r²SCAN or might become so, and the hybrid hasn't tested any other charge. The valence-band top is the perfect cell's highest level, moved by r²SCAN's step from its k-point to the true top, and the gap of 1.7 eV is HSE06's by our DFT code.", "As the Fermi level rises through the gap, the defect's charge goes from +1 to 0. (+1/0) is shallow: no deeper state of its electron was found, and a hydrogen-like model with a calculated band mass of 0.17 free-electron masses binds it by roughly 0.022 eV. No negative state was found to be stable in the gap.", "Counting from the valence-band top, the study from r²SCAN's energies, in the same gap, has (+1/0) shallow, about 0.022 eV from the conduction-band bottom by a hydrogen-like model.", "At a charge of +1, it has 4 S at 2.51 Å, where Cu had 4 S at 2.30 Å."]}, "run_times": {"this_property": ["Our DFT code, r²SCAN single point (16 atoms, 36 k-points): 9 s on 4 vCPUs (AMD EPYC).", "Our DFT code, HSE06 single point (16 atoms, 54 k-points): 75 s on 16 vCPUs (AMD EPYC).", "Our DFT code, r²SCAN single point with band energies (16 atoms, 64 k-points, bands at 4 k-points): 14 s on 4 vCPUs (AMD EPYC).", "Our DFT code, r²SCAN DFPT Γ-point phonons, permittivity and Born charges with their ground state (16 atoms, 72 k-points, 504-point k-mesh for the density and further k-points of its own for the field's response): 3.0 min on 16 vCPUs (AMD EPYC).", "pydefect, finite-size charge corrections, 15 runs: 2 s each on 4 vCPUs, summing to 30 s.", "Its runs, timed or not, include those on the perfect crystal, and the semilocal search for the defect's structures."]}}